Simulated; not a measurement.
{"conductor": "Cu (fcc)", "boundary": "Σ3 (33-1)/(1 1 13)[1-10] asymmetric tilt boundary", "disorientation_deg": 60.0, "series": ["The resistance of grain boundaries in Cu (fcc): the misorientation of the (111) twin, on other planes through [1-10]", "The resistance of the Σ3 (33-1)/(1 1 13)[1-10] asymmetric tilt boundary in cubic conductors"], "method": "Landauer transmission at zero bias between two semi-infinite perfect crystals, from plane-wave PAW DFT in our DFT code, in r²SCAN, PBEsol and LAK (the meta-GGA of Lebeda, Aschebrock and Kümmel), all on one structure. The junction's potential comes from a slab of 204 atoms, with about 15 Å or more of each crystal, k-points that span 38 Å or more, a Gaussian smearing of 0.1 eV and no search for lower electronic states. In r²SCAN and PBEsol the program then solved that slab again with Fermi–Dirac occupations at 300 K, on k-points that it chose for an error of 1% in the resistance (406 inequivalent ones in r²SCAN, where the table of runs counts the first run's). Each crystal's potential comes from a bulk run of its own. The plane waves fade out smoothly around 450 eV in r²SCAN, 360 eV in PBEsol and 570 eV in LAK. The conductance per area, G, is averaged over the electrons' energies at 300 K, with the atoms at rest, and is summed over 971 inequivalent k-points in r²SCAN, which the program refined. With G₁ and G₂ the perfect crystals' ballistic conductances, the specific resistance is 1/G − (1/G₁ + 1/G₂)/2, a formula that takes the arriving electrons' directions to be randomised. 1 fΩ m² is 10⁻¹⁵ Ω m². In LAK we left out the program's second self-consistent run, at 300 K and on refined k-points.", "structure_found_by": "The clean boundary is flat, ordered and at 0 K. 4,078 trials on interatomic potentials, ranked by the learned potential PET-MAD, proposed its forms. r²SCAN relaxed the best in a periodic bicrystal, whose boundaries are about 14 Å apart, and this is the lowest that ended soundly, or the simplest that ties with it. It was then set between two perfect crystals at r²SCAN's lattice, which were held at the offset of that bicrystal's grains, and r²SCAN relaxed the 26 Å between them again, in a slab with about 7 Å or more of each.", "tests": "On 15 ordered grain boundaries in 11 conductors, 25 Å of each crystal in the slab changed the resistance by at most 0.5%. Relaxing a region about 10 Å thicker around each of those boundaries changed its resistance by at most 2%. As a second code, SIESTA with TBtrans repeated 200 of our smaller ordered boundaries in PBEsol, on the same structures and by the same formula. Of those, 95 had a guest, and 183 were drawn at random. It gave no result on 2 more. Our DFT code's whole resistance differed from SIESTA's by a median 1.3%, and by at most 20%.", "lab_check": "This method missed its lab check. As a share of what measured polycrystals show for each boundary crossed, which is itself uncertain by up to twofold, the median resistance of clean coincidence boundaries was about 90% in Al, 20% in Cu and 20% in Ni. Against less certain measurements it was about 50% in Au and 80% in Mo. Aluminium's coherent twin resisted 9 times as much as in its one measurement, in each of two programs. Earlier studies by this method missed too, as real boundaries in bulk metals resisted more than the calculated ones.", "results": {"r²SCAN": {"specific_resistance_fOhm_m2": 0.114, "conductance_per_fOhm_m2": 1.005, "perfect_crystal's_ballistic_conductance_per_fOhm_m2": {"lower grain": 1.16, "upper grain": 1.12}, "percent_of_channels_reflected": {"lower grain": 13.2, "upper grain": 9.85}, "percent_that_must_reflect_for_want_of_a_channel_at_the_same_wavevector_of_this_cell": {"lower grain": 7.0, "upper grain": 4.0}, "program's_estimate_of_the_k_sum's_error_in_the_conductance_percent": 0.3}, "PBEsol": {"specific_resistance_fOhm_m2": 0.114, "conductance_per_fOhm_m2": 1.007, "perfect_crystal's_ballistic_conductance_per_fOhm_m2": {"lower grain": 1.16, "upper grain": 1.12}, "percent_of_channels_reflected": {"lower grain": 13.1, "upper grain": 9.95}, "percent_that_must_reflect_for_want_of_a_channel_at_the_same_wavevector_of_this_cell": {"lower grain": 7.0, "upper grain": 4.0}, "program's_estimate_of_the_k_sum's_error_in_the_conductance_percent": 0.3}, "LAK": {"specific_resistance_fOhm_m2": 0.118, "conductance_per_fOhm_m2": 1.0, "perfect_crystal's_ballistic_conductance_per_fOhm_m2": {"lower grain": 1.16, "upper grain": 1.11}, "percent_of_channels_reflected": {"lower grain": 13.5, "upper grain": 10.1}, "percent_that_must_reflect_for_want_of_a_channel_at_the_same_wavevector_of_this_cell": {"lower grain": 7.0, "upper grain": 4.0}, "program's_estimate_of_the_k_sum's_error_in_the_conductance_percent": 0.3}}, "range_across_methods_as_percent_of_their_mean": 2.9, "resistivity_that_one_such_boundary_across_a_line_every_10_nm_would_add_uOhm_cm": {"r²SCAN": 1.14, "PBEsol": 1.14, "LAK": 1.18}, "the_boundary": {"about": "In r²SCAN, for the clean boundary in the periodic bicrystal. A bond joins atoms within 3.05 Å. An atom is disturbed if its neighbours lie, as a root mean square, over a tenth of the shortest bond from their places in either grain.", "lattice_constants_A": [3.576, 3.576, 3.576], "energy_J_m2": 0.575, "excess_volume_A3_per_A2": 0.12, "repeat's_area_A2": 41.8, "the_boundary's_plane_is": "no mirror or glide plane", "disturbed_atoms_per_nm2": 38.3, "net_bonds_missing_per_nm2": 9.6, "shortest_distances_A": {"bicrystal": {"Cu–Cu": 2.39}, "bulk": {"Cu–Cu": 2.53}}}, "its_electrons": {"method": "r²SCAN", "percent_reflected_at_0.15_eV_below_the_Fermi_level_at_it_and_0.15_eV_above": [11, 11, 12], "least_and_most_Bader_charge_e": {"between_the_crystals": {"Cu": [-0.04, 0.03]}, "in_the_lower_crystal": {"Cu": 0.0}}}, "structure": {"repeat_in_the_plane_A": [[2.5284, 0.0, 0.0], [1.2642, 16.5314, 0.0]], "lower_crystal": {"fills_the_heights_below_A": 1.832, "vectors_A": [[-2.5284, 0.0, 0.0], [-1.2642, -5.5105, 0.0], [-1.2642, -2.0302, 0.8203]], "atoms_A": [["Cu", 0.632, 1.015, 7.164]]}, "atoms_between_A": [["Cu", 3.16, 13.198, 2.239], ["Cu", 1.896, 7.677, 2.237], ["Cu", 0.632, 2.181, 2.248], ["Cu", 1.896, 11.16, 3.052], ["Cu", 0.632, 5.647, 3.061], ["Cu", 1.896, 0.161, 3.069], ["Cu", 3.16, 9.118, 3.869], ["Cu", 1.896, 3.628, 3.894], ["Cu", 1.896, 14.66, 3.877], ["Cu", 1.896, 7.081, 4.699], ["Cu", 0.632, 1.62, 4.729], ["Cu", 3.16, 12.611, 4.681], ["Cu", 0.632, 5.06, 5.538], ["Cu", 3.16, 16.127, 5.529], ["Cu", 1.896, 10.566, 5.496], ["Cu", 1.896, 3.067, 6.397], ["Cu", 1.896, 14.068, 6.308], ["Cu", 3.16, 8.52, 6.322], ["Cu", 0.632, 1.066, 7.206], ["Cu", 3.16, 12.025, 7.121], ["Cu", 1.896, 6.477, 7.171], ["Cu", 3.16, 15.518, 7.943], ["Cu", 1.896, 9.988, 7.933], ["Cu", 0.632, 4.489, 8.063], ["Cu", 1.896, 13.479, 8.747], ["Cu", 0.632, 7.916, 8.757], ["Cu", 1.896, 2.539, 8.937], ["Cu", 3.16, 11.476, 9.57], ["Cu", 0.632, 0.414, 9.583], ["Cu", 1.896, 5.863, 9.706], ["Cu", 1.896, 9.419, 10.329], ["Cu", 3.16, 14.888, 10.375], ["Cu", 0.632, 3.978, 10.823], ["Cu", 0.632, 7.395, 11.168], ["Cu", 1.896, 12.934, 11.256], ["Cu", 1.896, 1.771, 11.27], ["Cu", 3.16, 10.847, 11.962], ["Cu", 1.896, 16.244, 11.984], ["Cu", 1.896, 5.766, 12.514], ["Cu", 1.896, 8.778, 12.728], ["Cu", 3.16, 14.391, 13.009], ["Cu", 1.896, 3.382, 13.029], ["Cu", 1.896, 12.239, 13.62], ["Cu", 1.896, 0.907, 13.663], ["Cu", 0.632, 7.336, 14.28], ["Cu", 3.16, 10.112, 14.337], ["Cu", 0.632, 4.901, 14.592], ["Cu", 0.632, 2.454, 15.009], ["Cu", 1.896, 15.767, 14.993], ["Cu", 3.16, 13.576, 15.316], ["Cu", 1.896, 11.439, 15.967], ["Cu", 1.896, 8.785, 16.019], ["Cu", 1.896, 6.311, 16.259], ["Cu", 1.896, 3.829, 16.572], ["Cu", 1.896, 1.075, 16.635], ["Cu", 3.16, 15.196, 17.143], ["Cu", 3.16, 12.756, 17.612], ["Cu", 3.16, 10.2, 17.73], ["Cu", 0.632, 7.713, 17.946], ["Cu", 0.632, 5.218, 18.198], ["Cu", 0.632, 2.624, 18.362], ["Cu", 0.632, 0.176, 18.708], ["Cu", 1.896, 14.227, 19.126], ["Cu", 1.896, 11.632, 19.415], ["Cu", 1.896, 9.128, 19.627], ["Cu", 1.896, 6.627, 19.859], ["Cu", 1.896, 4.096, 20.065], ["Cu", 1.896, 1.625, 20.353], ["Cu", 3.16, 15.678, 20.693], ["Cu", 3.16, 13.122, 20.996], ["Cu", 3.16, 10.573, 21.286], ["Cu", 0.632, 8.06, 21.526], ["Cu", 0.632, 5.546, 21.754], ["Cu", 0.632, 3.06, 22.019], ["Cu", 0.632, 0.575, 22.313], ["Cu", 1.896, 14.585, 22.601], ["Cu", 1.896, 12.049, 22.891], ["Cu", 1.896, 9.515, 23.174], ["Cu", 1.896, 6.997, 23.423], ["Cu", 1.896, 4.499, 23.681], ["Cu", 1.896, 2.005, 23.958], ["Cu", 3.16, 16.028, 24.233], ["Cu", 3.16, 13.507, 24.513], ["Cu", 3.16, 10.982, 24.796], ["Cu", 3.16, 8.457, 25.071], ["Cu", 0.632, 5.946, 25.336], ["Cu", 0.632, 3.444, 25.605], ["Cu", 0.632, 0.936, 25.88], ["Cu", 1.896, 14.955, 26.15], ["Cu", 1.896, 12.439, 26.428], ["Cu", 1.896, 9.918, 26.704], ["Cu", 1.896, 7.401, 26.979], ["Cu", 1.896, 4.891, 27.251], ["Cu", 1.896, 2.381, 27.521], ["Cu", 3.16, 16.399, 27.795]], "upper_crystal": {"fills_the_heights_above_A": 27.931, "vectors_A": [[2.5284, 0.0, 0.0], [-1.2642, 16.5314, 0.0], [0.0, -2.5135, 0.2734]], "atoms_A": [["Cu", 3.16, 5.571, 21.779]]}}, "run_times": ["r²SCAN relaxation between two leads, in our DFT code (148 atoms): 20 s on one H200.", "r²SCAN transmission in our DFT code (204 atoms): 4,177 s on one H200.", "PBEsol transmission in our DFT code (204 atoms): 2,836 s on one H200.", "transmission in our DFT code, with no result as it passed its time limit: 7,204 s on one H200.", "LAK transmission in our DFT code, in which at least one calculation stopped for want of memory (204 atoms): 831 s on 32 vCPUs (AMD EPYC).", "LAK transmission in our DFT code (204 atoms): 372 s on one H200."]}